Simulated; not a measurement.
{"formula": "Zn2SiO4", "space_group": "I-42d", "property": "point defect", "of": {"defect": "Zn on Si's site"}, "method": {"name": "HSE06 supercell at one k-point, with the atoms held where r²SCAN left them after a search in PBEsol, and corrected for its size", "program": "VASP 6.6.1, with our DFT code for the band gap and the permittivities, and pydefect 0.10.1 for the correction", "known_error": "This sort of defect wasn't checked systematically, but donors' levels deeper than 0.1 eV were 0.3 eV from measured ones on average, and anion vacancies' 0.5 eV; it binds localised holes less deeply than our study in r²SCAN, by up to 2 eV in the widest gaps."}, "notes": ["Charges from +2 to −2 were calculated, in a supercell of 56 atoms whose images lie 9.5 Å apart. There, at one mean-value k-point, away from Γ, VASP relaxed 15 defect structures with PBEsol, and then, with r²SCAN, the best at each charge that the defect held. A relaxation stops, often at its first step in the second functional, once it is predicted to gain under 4 meV more in the first or 8 meV in the second, and that gain is counted. One that runs out of steps may have up to 50 meV left. The size correction (after Kumagai and Oba) uses a static permittivity of 8.8 to 9.0 by axis.", "VASP then ran HSE06 on six of the defect's structures and on the perfect cell, with the atoms held. Those are the states that were stable in r²SCAN or might become so, and the hybrid hasn't tested any other charge. The valence-band top is the perfect cell's highest level, moved by r²SCAN's step from its k-point to the true top, and the gap of 4.7 eV is HSE06's by our DFT code.", "Each charge's spin was chosen in PBEsol, at a k-point that splits degenerate levels, so a higher one may be the true one. Only the nearest neighbours are listed, so longer bonds may be left out.", "The remaining notes are on the crystal's structure and ground state.", "The measured crystal that matches it was made under high pressure, and may be only metastable at normal pressure.", "A real form can lie above another if it is made at high pressure or temperature. DFT can also misrank two forms, as r²SCAN puts rutile above anatase, and hcp Co above bcc.", "The gap in r²SCAN is typically 20 to 30% too narrow, by our tests."], "caution": "Some of these results are doubtful; see the notes after them.", "structure": {"cell": {"a": 7.013, "c": 6.441}, "sites": [["Zn", "8d", 0.3438, 0.25, 0.125], ["Si", "4a", 0, 0, 0], ["O", "16e", 0.0151, 0.693, 0.3921]], "relaxed_in": "r²SCAN", "starting_structure": "a measured one from the Crystallography Open Database"}, "values": {"host_band_gap_eV": 4.74, "stable_charges": null, "transition_levels": [{"charges": "+2/+1", "above_valence_band_eV": null, "below_conduction_band_eV": null}, {"charges": "+1/0", "above_valence_band_eV": null, "below_conduction_band_eV": null}, {"charges": "0/-1", "above_valence_band_eV": null, "below_conduction_band_eV": null}, {"charges": "-1/-2", "above_valence_band_eV": 2.26, "below_conduction_band_eV": 2.47}]}, "ground_state": {"method": "r²SCAN", "program": "our DFT code", "energy_above_hull_meV_per_atom": 16, "magnetic_order": "none"}, "notes_on_the_results": {"notes": ["The study in r²SCAN has these doubts. At a charge of +1, but for the move of the valence-band top to HSE06's, holes are bound hardly more deeply than in the perfect crystal, if at all, and may lie on the host. So that charge isn't counted. At a charge of 0 the second hole comes out 1.13 eV less deep than the first, but from plain r²SCAN, which tends to spread such carriers. So that charge may well lie lower, and its energy and levels aren't settled. That charge may be the lowest in mid-gap, so the energy there isn't settled. By this method a hole also traps itself in the perfect crystal, by 0.47 eV, so no more than the rest of its depth binds it to the defect. Whether a charge more positive than 0 is stable isn't known, since that turns on an energy that this method can't give. The hybrid ran only on its structures, so a level beside a charge of +1 and 0 isn't settled here either.", "As the Fermi level rises through the gap, the defect's charge seems to go from +2 to +1, then 0, then −1, then −2. (+2/+1) isn't settled, and came out 0.73 eV above the valence-band top and 4.00 eV below the conduction-band bottom. (+1/0) isn't settled, and came out 1.07 eV above the valence-band top and 3.67 eV below the conduction-band bottom. (0/−1) isn't settled, and came out 1.62 eV above the valence-band top and 3.11 eV below the conduction-band bottom. (−1/−2) lies 2.26 eV above the valence-band top and 2.47 eV below the conduction-band bottom.", "Counting from the valence-band top, the study from r²SCAN's energies, in the same gap, has (+2/+1) at 0.68 eV; (+1/0) at 1.20 eV; (0/−1) unsettled at 1.75 eV; (−1/−2) at 2.87 eV. That study's energy at a charge of −1 isn't plain r²SCAN's, whose self-interaction tends to spread a carrier. The trapped hole's energy is taken from its orbital, as calculated in the same structure without that carrier. Not all of that study's levels are settled.", "At a charge of −2, it has 4 O at 1.92 Å, where Si had 4 O at 1.64 Å. At a charge of −1, with one unpaired electron and 56% of the atoms' spin on two O, it has 4 O at 1.89 Å, where Si had 4 O at 1.64 Å. At a charge of 0, with two unpaired electrons and 82% of the atoms' spin on four O, it has 4 O at 1.88 Å, where Si had 4 O at 1.64 Å. At a charge of +1, with three unpaired electrons and 82% of the atoms' spin on four O, it has 4 O at 1.88 to 1.92 Å, where Si had 4 O at 1.64 Å. At a charge of +2, with four unpaired electrons and 81% of the atoms' spin on four O, it has 4 O at 1.92 Å, where Si had 4 O at 1.64 Å.", "With self-interaction taken out, the study in r²SCAN traps a hole 2.87 eV from the valence-band top, at a charge of −1. Methods can differ by half an eV or more on such a carrier, even on one structure.", "HSE06 often makes so wide a gap too narrow, by a few tenths of an eV or, in the widest, by over 2 eV, so levels may lie further from one edge or both than is given, and one just inside the true gap may be missed.", "The remaining notes are on the crystal's structure and ground state.", "The crystal lies 16 meV per atom above another structure of this formula, a measured one (COD 9007627) in space group R-3."]}, "run_times": {"this_property": ["Our DFT code, r²SCAN single point (14 atoms, 4×4×4 k-mesh): 8 s on 4 vCPUs (AMD EPYC).", "Our DFT code, HSE06 single point with band energies (14 atoms, 32 k-points, bands at 1 k-point): 18 s on 16 vCPUs (AMD EPYC).", "Our DFT code, r²SCAN single point with band energies (14 atoms, 5×5×5 k-mesh, bands at 4 k-points): 11 s on 4 vCPUs (AMD EPYC).", "Our DFT code, r²SCAN DFPT Γ-point phonons, permittivity and Born charges with their ground state (14 atoms, 4×4×4 k-mesh, further k-points of its own for the field's response): 22 s on 16 vCPUs (AMD EPYC).", "pydefect, finite-size charge corrections, 28 runs: 2 to 4 s each on 4 vCPUs, summing to 67 s.", "Its runs, timed or not, include those on the perfect crystal, and the semilocal search for the defect's structures."]}}